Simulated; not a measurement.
{"material": "amorphous Ti₈₂Al₁₈ oxide", "nominal_atomic_percent": {"Al": 6.19, "O": 65.64, "Ti": 28.18}, "how_its_cells_were_made": "The learned potential PET-MAD-S 1.6 cooled 6 melts of about 99 atoms (starting temperature 2800 to 3200 K) at 62 to 210 K/ps, with its pressure corrected to DFT's, to 45% of their starting temperature, and then to 300 K in a few ps. VASP, in r²SCAN+rVV10 without spin, then relaxed each glass's atoms and volume at 0 K. Springs kept the hot anions from pairing. So fast a quench leaves more disorder than a real glass has, and the composition may really crystallise or unmix.", "cell": "Number 2 of 6. One cell's values scatter about the glass's.", "atoms_in_the_cell": {"Al": 6, "O": 65, "Ti": 28}, "structure": {"method": "A learned potential's quench, last relaxed in r²SCAN+rVV10 by our DFT code.", "cubic_cell_side_angstrom": 10.303, "positions_angstrom": {"Al": [[1.7, 6.27, 0.43], [9.04, 3.07, 3.88], [6.58, 9.45, 2.4], [9.88, 4.18, 9.3], [5.91, 0.03, 0.03], [8.48, 1.09, 8.6]], "O": [[3.4, 9.59, 7.61], [4.12, 6.3, 3.11], [9.3, 1.29, 4.28], [2.6, 4.1, 3.35], [8.06, 9.66, 8.35], [5.81, 1.02, 5.52], [9.12, 5.05, 7.74], [6.62, 4.16, 8.6], [9.12, 7.25, 4.15], [5.56, 6.01, 0.3], [6.66, 4.26, 6.11], [0.68, 3.44, 7.86], [4.13, 9.38, 4.52], [7.31, 9.38, 0.79], [2.42, 1.39, 3.69], [0.99, 5.63, 4.82], [2.85, 7.25, 9.33], [1.76, 9.78, 10.13], [2.44, 7.47, 4.33], [1.71, 3.2, 5.7], [4.26, 4.36, 5.17], [5.73, 0.65, 1.89], [7.54, 6.85, 2.03], [2.61, 2.27, 1.12], [9.37, 0.48, 10.16], [8.75, 9.7, 5.86], [2.43, 1.94, 8.93], [3.58, 4.44, 8.36], [10.25, 8.53, 8.63], [0.64, 0.63, 1.76], [0.61, 5.46, 1.8], [9.95, 8.15, 1.05], [0.32, 2.85, 3.06], [8.65, 2.84, 8.94], [6.36, 6.75, 4.84], [5.34, 8.22, 2.29], [8.02, 1.7, 6.87], [8.67, 4.56, 2.96], [1.01, 0.48, 5.87], [6.0, 4.56, 2.66], [8.05, 7.29, 9.31], [4.56, 2.27, 3.26], [0.69, 9.18, 3.51], [0.29, 5.91, 9.61], [7.3, 2.46, 4.08], [0.4, 3.08, 0.23], [5.96, 6.5, 7.79], [7.29, 9.53, 3.97], [1.25, 5.94, 7.34], [0.2, 0.92, 8.15], [5.12, 3.05, 0.32], [7.6, 2.55, 1.41], [5.47, 8.91, 9.22], [2.65, 4.74, 0.5], [8.29, 4.84, 0.16], [6.04, 8.96, 6.45], [6.76, 1.26, 9.38], [8.29, 7.4, 6.81], [0.51, 8.03, 6.3], [9.24, 3.75, 5.56], [3.75, 6.44, 6.27], [4.15, 0.32, 0.07], [3.43, 1.58, 6.26], [3.02, 9.74, 2.2], [2.24, 7.55, 1.58]], "Ti": [[3.39, 2.68, 4.73], [9.91, 6.9, 7.97], [7.6, 0.81, 5.17], [5.56, 5.69, 6.05], [3.76, 1.07, 1.97], [0.68, 0.81, 3.68], [6.85, 5.81, 9.39], [6.77, 8.34, 7.95], [8.86, 8.96, 10.11], [2.99, 6.08, 7.89], [0.59, 7.52, 4.59], [4.53, 10.16, 6.04], [6.26, 2.8, 2.64], [2.99, 5.59, 4.39], [3.63, 8.23, 3.11], [5.81, 6.28, 2.1], [3.46, 3.36, 9.89], [8.96, 5.71, 1.75], [0.48, 4.45, 6.27], [10.23, 9.73, 6.9], [0.85, 1.26, 10.2], [1.4, 3.75, 1.93], [3.44, 9.19, 9.3], [6.98, 2.96, 10.08], [7.96, 3.6, 7.1], [7.78, 7.97, 5.11], [1.67, 1.9, 7.21], [1.17, 9.08, 1.56]]}}, "density": {"method": "The volume that VASP's r²SCAN+rVV10 gave after the learned potential's quench.", "known_error": "It was 4% from the measured density (root mean square) in 45 oxide glasses and dense films.", "g_per_cm3": 3.86}, "thermal_conductivity": {"method": "Calculated by the harmonic theory of Allen and Feldman, in r²SCAN+rVV10 without spin, by our plane-wave PAW DFT code. That relaxed the cell's atoms again at its volume, to 0.003 eV/Å, and found its force constants by perturbation theory, at 500 eV and Γ. They were interpolated to 4×4×4 wavevectors, with the long-ranged forces of the Born charges. A mode's diffusivity sums its couplings to the others by the heat flux, and we gave that sum's delta function a Gaussian's standard deviation of 1.3 meV, which is four spacings of the lower half of the modes. The modes have Bose–Einstein statistics, and the structure is frozen at every temperature. Anharmonicity, the long free paths of sound waves, any electrons' heat and a film's interfaces are left out.", "known_error": "It usually reads low, and it failed its check on films. For about 55 bulk oxide glasses at room temperature, it gave a median 0.8 of the measured value, and 0.65 to 1.1 for eight in ten. About a quarter of those were measured as diffusivities, which we multiplied by our own heat capacities. For 19 oxide and nitride films the median was 0.8 too, but that range was 0.5 to 1.6, and it predicted the changes between one laboratory's films no better than assuming none. In–Zn and In–Ga–Zn oxides read 0.45 to 0.75, and no oxide of Hf or Zr could be checked. Other temperatures are nearly unchecked, and the cold values can be much lower still, as Si₃N₄'s was at 100 K.", "at_300_k_w_per_m_k": 1.23, "along_x_y_and_z_at_300_k_w_per_m_k": [1.19, 1.34, 1.18], "by_temperature_w_per_m_k": {"100 K": 0.523, "150 K": 0.791, "200 K": 0.989, "250 K": 1.13, "300 K": 1.23, "400 K": 1.36, "500 K": 1.44, "600 K": 1.48}}, "dielectric_response": {"method": "Perturbation theory in r²SCAN+rVV10 by our DFT code, on a shifted 2×2×2 mesh, with the ions' part from the harmonic modes at Γ. One soft mode can dominate that part in a cell.", "known_error": "These weren't themselves checked against measurements. In 356 oxide cells both constants were a median 2% above those of a method in VASP, whose static constant erred by about 25% against measured oxides. That one was 1.6 to 1.8 times too high for five of nine films with much La or Zr, and only 0.4 to 0.6 of the four highest measured constants, those of Nb₂O₅, SrTa₂O₆, LaLuO₃ and a bismuth borate.", "electronic_dielectric_constant": 5.21, "static_dielectric_constant": 24.8, "mean_born_charges_e": {"Al": 3.32, "O": -2.54, "Ti": 5.18}}, "notes_on_the_results": {"remarks": ["1 of the 6 melts showed Bragg peaks at first, and ended amorphous only when cooled again, faster."]}, "run_times": ["r²SCAN+rVV10 relaxation, perturbation theory with a field and Allen–Feldman sums in our DFT code (99 atoms): 532 s on 16 vCPUs (AMD EPYC)."]}